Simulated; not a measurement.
{"formula": "La4Au3Sb8", "space_group": "P-4m2", "property": "electric field gradients and quadrupole couplings", "method": {"name": "r²SCAN+rVV10", "program": "dft", "known_error": "These runs use's own PAW data, which differ from the ground state's."}, "notes": ["The gradients are for atoms at rest. Vzz is the tensor's principal value of largest size. A coupling is the size of eQVzz/h, for the isotope's tabulated quadrupole moment Q (Stone, IAEA, INDC(NDS)-0833, 2021). A site's number counts its element's sites in the structure's order.", "Spin–orbit coupling is left out, which can move the gradients at and beside Au and Sb. In our tests it moved some heavy elements' by next to nothing, and Bi's in Bi₂Se₃ by over half."], "caution": "Some of these results are doubtful; see the notes after them.", "structure": {"cell": {"a": 4.458, "c": 20.639}, "sites": [["La", "2g", 0, 0.5, 0.1293], ["La", "2g", 0, 0.5, 0.6179], ["Au", "1a", 0, 0, 0], ["Au", "1b", 0.5, 0.5, 0], ["Au", "1c", 0.5, 0.5, 0.5], ["Sb", "2e", 0, 0, 0.2548], ["Sb", "2f", 0.5, 0.5, 0.2559], ["Sb", "2g", 0, 0.5, 0.4266], ["Sb", "2g", 0, 0.5, 0.914]], "relaxed_in": "r²SCAN+rVV10", "starting_structure": "a calculated one from the Alexandria database"}, "values": {"sites": {"La1": {"Vzz_1e21_V_per_m2": -0.27, "asymmetry": 0.55, "isotope": "139La", "quadrupole_coupling_size_MHz": 1.33, "highest_NQR_line_MHz": 0.277}, "La2": {"Vzz_1e21_V_per_m2": 1.99, "asymmetry": 0.71, "isotope": "139La", "quadrupole_coupling_size_MHz": 9.93, "highest_NQR_line_MHz": 2.01}, "Au1": {"Vzz_1e21_V_per_m2": -3.82, "asymmetry": 0.0, "Vzz_axis": "along c", "isotope": "197Au", "quadrupole_coupling_size_MHz": 50.5, "highest_NQR_line_MHz": 25.2}, "Au2": {"Vzz_1e21_V_per_m2": -3.56, "asymmetry": 0.0, "Vzz_axis": "along c", "isotope": "197Au", "quadrupole_coupling_size_MHz": 47.1, "highest_NQR_line_MHz": 23.6}, "Au3": {"Vzz_1e21_V_per_m2": 5.59, "asymmetry": 0.0, "Vzz_axis": "along c", "isotope": "197Au", "quadrupole_coupling_size_MHz": 73.9, "highest_NQR_line_MHz": 36.9}, "Sb1": {"Vzz_1e21_V_per_m2": -44.4, "asymmetry": 0.0, "isotope": "121Sb", "quadrupole_coupling_size_MHz": 583, "highest_NQR_line_MHz": 175}, "Sb2": {"Vzz_1e21_V_per_m2": -43.5, "asymmetry": 0.01, "isotope": "121Sb", "quadrupole_coupling_size_MHz": 572, "highest_NQR_line_MHz": 172}, "Sb3": {"Vzz_1e21_V_per_m2": -21.2, "asymmetry": 0.81, "isotope": "121Sb", "quadrupole_coupling_size_MHz": 278, "highest_NQR_line_MHz": 76.0}, "Sb4": {"Vzz_1e21_V_per_m2": 12.9, "asymmetry": 0.0, "isotope": "121Sb", "quadrupole_coupling_size_MHz": 169, "highest_NQR_line_MHz": 50.7}}}, "ground_state": {"method": "r²SCAN+rVV10", "program": "dft", "energy_above_hull_meV_per_atom": 26, "magnetic_order": "none"}, "notes_on_the_results": {"notes": ["By Löwdin's projections in the DFT code, Au1's d orbitals hold 9.70 electrons, and dxy + dx²−y² − (dxz + dyz)/2 − dz² is +0.04, with z along the axis of Vzz; Au2's d orbitals hold 9.70 electrons, and dxy + dx²−y² − (dxz + dyz)/2 − dz² is +0.04, with z along the axis of Vzz; Au3's d orbitals hold 9.59 electrons, and dxy + dx²−y² − (dxz + dyz)/2 − dz² is +0.01, with z along the axis of Vzz. These counts move charge from anions to cations, so they compare only between sites with like neighbours, and to about 0.03 electron. A positive imbalance makes Vzz more positive, but uneven p orbitals, which aren't counted, often outweigh it.", "The gradient at Au1, Au2 and Au3 is less sure than the known error says. Those of linear gold(I) were 11 to 38% too small, and those of square-planar gold(III) up to 1.9 mm/s off, most of all where the measured one is near zero.", "At La1, La2, Sb1, Sb2, Sb3 and Sb4, a coarser mesh of k-points may change the gradient by up to a quarter, or by 0.04 × 10²¹ V/m² where it is small.", "Where the asymmetry is near 1, Vzz's sign and axis say little."]}, "run_times": {"this_property": ["r²SCAN+rVV10 single point with electric field gradients (15 atoms, 484 k-points): 4.7 min on 4 vCPUs (Intel Xeon).", "r²SCAN+rVV10 single point with electric field gradients on a coarser k-mesh as a check (15 atoms, 256 k-points): 69 s on 4 vCPUs (Intel Xeon).", "r²SCAN+rVV10 single point (15 atoms, 256 k-points): 28 s on 16 vCPUs (AMD EPYC).", "Together these used 31 vCPU-minutes."]}}